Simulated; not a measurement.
{"reaction": "[CrO₃F]⁻ + 2 H₂O + 3 H⁺ + 3 e⁻ ⇌ [CrF(OH)₃(H₂O)₂]⁻", "what": "Reduction of Cr(VI) with 1 × fluoride, at a net charge of −1, to Cr(III), with a proton for each electron", "ligand": {"name": "fluoride", "as_a_neutral_molecule": "HF", "SMILES_without_its_movable_protons,_and_with_its_donors_numbered": "[F-:1]"}, "about": "An equilibrium in water at 25 °C and infinite dilution, of the sort that decides what wet etches, cleans and polishes dissolve and keep in solution. A complex here has one central atom, and is given in its lowest form found, with whatever number of bound waters that has. Ions and ligands are crossed to fill series, so many of these species would really precipitate, polymerise or react further, or form too slowly to be seen, and none of that is considered.", "series": ["Reduction of M(VI) with 1 × fluoride, at a net charge of −1, to M(III), with a proton for each electron", "Reduction of Cr(VI) with 1 × L, at a net charge of −1, to Cr(III), with a proton for each electron", "Reduction of Cr(VI) with n × fluoride, at a net charge of −1, to Cr(III), with a proton for each electron", "Reduction of Cr(VI) with 1 × fluoride, at a net charge of q, to Cr(III), with a proton for each electron"], "method": {"solvent": "There are two models of the water, both inside a continuum. The fuller one gives each solute 12 explicit outer waters, beyond any that are bound to its centre. The other has no outer waters. The continuum has no hydrogen bonds, and hydrates small or highly charged ions too weakly, so without outer waters a reaction that neutralises charge is often too favourable by many powers of ten.", "structures": "The learned potential OrbMol-v2, with a cheap continuum and corrections from DFT, searched the number of bound waters, the donors, the protons' places, the shape and the conformation. The lowest forms were then relaxed in B3LYP-D4 by PySCF, in C-PCM water with SMD's radii, with def2-SVP on H to F, def2-TZVP on heavier atoms (less the main groups' f functions), and diffuse functions on N, chalcogens and halogens. They were ranked by their free energy in ωB97M-V, the main method, less 8 kJ/mol for each bound water, which is our estimate of its gain from outer waters. The lowest was given outer waters, as were any close second and any likely form with one or two more bound waters, which may last only among outer ones. The lowest of those was then taken, by that method and the potential's vibrations, or by DFT's own where those were in doubt. It's used in every method. The model with no outer waters uses the form from which that cluster was begun, which needn't be its own lowest. Except under its clusters, a species is described below as it is with no outer waters.", "outer_waters": "The learned potential searched about 250 arrangements of the outer waters on that form, and B3LYP-D4 relaxed the whole of the likeliest cluster in which the solute keeps its protons and ligands. Its vibrations are from one-sided differences of DFT's forces, less the potential's estimate of their anharmonic error. A solute X has the chemical potential of X(H₂O)₁₂, less that of (H₂O)₁₂ at a twelfth of the liquid's concentration. One minimum so stands for the liquid's many arrangements. Bound waters may come off as it relaxes, which leaves more than 12 outer ones, and those further ones are subtracted at water's own chemical potential. The solute's conformation isn't searched again among the waters, so it may keep an inner hydrogen bond that they would really open. A free ligand, or an ion with only water's ligands, usually has the mean of two or three independent searches. Any CCSD(T) value with outer waters is ωB97M-V's, plus what CCSD(T) changes in the reaction without them, in which each proton is for this counted as H₃O⁺ less H₂O. There is none if a species has another form among the waters.", "free_energies": "All methods share the terms for nuclear motion: a rigid rotor with B3LYP-D4's unscaled harmonic vibrations, from differences of its forces, with Grimme's free-rotor entropy for modes under about 100 cm⁻¹. Small imaginary wavenumbers, which waters' nearly free turns often give, count as real. The terms include the spin's multiplicity and the symmetry number, which for a complex and its clusters is that of its donors on the nearest ideal polyhedron, halved if it's chiral and its ligand isn't. A linear complex has the whole molecule's, if that is larger. Other forms, conformers and orbital degeneracy aren't counted. Solutes are at 1 mol/L, and water is the pure liquid.", "stand_ins": "So it searched again, with a closed-shell element standing in for the centre, for the forms and outer waters of [CrO₃F]⁻, and for the forms and outer waters of [CrF(OH)₃(H₂O)₂]⁻. DFT relaxed both results with the real element, and the second was taken if it was clearly lower or a new form.", "energies": "Final energies are single points by PySCF, in the def2-TZVPD basis with density fitting, in SMD's continuum of water at 25 °C, with SMD18's radii for Br and I and at least 2 Å for each metal. Elements past Kr have def2's scalar-relativistic core potentials, and there is no other relativity, no spin–orbit coupling and no counterpoise correction. The second continuum is C-PCM, with 1.2 times the van der Waals radii (1.32 Å for H, and at least 2.4 Å for metals) and no surface tensions. The values in a vacuum are on the same structures. There most ions with two or more negative charges don't bind their last electrons, which only the basis holds in. Open shells are unrestricted. Several fillings of the centre's open shell were tried where its levels lie close.", "water": "With outer waters, a water molecule's chemical potential is the step from (H₂O)₁₂ to (H₂O)₁₃, by the means of about 16 searches of each. Without them, it's that of one molecule in the continuum, at 55.34 mol/L.", "electrons": "The electron is at the standard hydrogen electrode, with H₂ gas at 1 bar calculated in the same method.", "properties": "Charges, spins and Wiberg's bond orders are of ωB97M-V's orbitals in SMD, in intrinsic atomic orbitals that are built on the free atoms' Hartree–Fock orbitals. The frontier levels are that calculation's too, where the lowest empty one is often a diffuse state, and the dipole is about the centre of mass.", "tests": "Of 464 species that were searched again with twice the starts, 13 came out over 14 kJ/mol lower with outer waters, which is 2.5 powers of ten in a constant, and 13 as much higher. The largest fall was 25 kJ/mol. Of 925 searches of outer waters on ions that had several, 1 ended over 25 kJ/mol above their middle one, or the lower of two. Such a stray is left out, but wouldn't be noticed in a complex with a ligand, which nearly always has only one. In 189 reactions with no outer waters, ωB97M-V/def2-QZVPPD was 2.9 kJ/mol from the main method on average (4.2% of their free energies' mean size). In 189 reactions with no outer waters, ωB97M-V by Psi4 was 0.9 kJ/mol from the main method on average (1.3% of their free energies' mean size).", "runs": "The runs below include those on rival forms, whose warnings needn't apply to the forms that are used."}, "results": [{"model": "with 12 outer waters", "equation": "[CrO₃F]⁻ + 2 H₂O + 3 H⁺ + 3 e⁻ ⇌ [CrF(OH)₃(H₂O)₂]⁻", "known_error": "Against 76 potentials that were measured, or follow from measured constants, ωB97M-V's values with 12 outer waters were 0.20 V off on average (34% of their mean size), with a mean error of +0.12. The other methods' average misses were: PBE0-D3(BJ) 0.19, r²SCAN-D4 0.31, CCSD(T) 0.08 (on 12). Between like-charged cases that differ only in the ion or the ligand, the 104 changes were off by 35% of their measured mean size, and 96% of the 83 of 0.2 V or more had the right sign. Within one oxidation state, the 46 changes were off by 14% of their measured mean size, and 100% of the 35 of 0.2 V or more had the right sign. The check of ωB97M-V, whose marks were 0.3 V, 50% and 85%, was passed. For the 6 with this case's charges, the mean error was +0.17, with a standard deviation of 0.39. For the 2 with this ion, the mean error was +0.54. Too few have this ligand to give an error for those.", "scatter": "Independent searches of one solute's outer waters scatter by about 6 kJ/mol, which here is a standard deviation of about 0.03 in the value.", "standard potential against the hydrogen electrode, in V": {"ωB97M-V": 1.51, "PBE0-D3(BJ)": 1.32, "r²SCAN-D4": 0.83}, "agreement": "The 3 methods agree in sign, and span 0.68, or 45% of ωB97M-V's value. They share the structures and the model of the water, whose errors aren't in that spread."}, {"model": "with no outer waters", "equation": "[CrO₃F]⁻ + 2 H₂O + 3 H⁺ + 3 e⁻ ⇌ [CrF(OH)₃(H₂O)₂]⁻", "known_error": "Against 76 potentials that were measured, or follow from measured constants, ωB97M-V's values with no outer waters were 0.47 V off on average (83% of their mean size), with a mean error of +0.43. The other methods' average misses were: PBE0-D3(BJ) 0.36, r²SCAN-D4 0.27, LC-ωPBE-D3(BJ) 0.44, CCSD(T) 0.29 (on 12). Between like-charged cases that differ only in the ion or the ligand, the 104 changes were off by 29% of their measured mean size, and 99% of the 83 of 0.2 V or more had the right sign. Within one oxidation state, the 46 changes were off by 18% of their measured mean size, and 100% of the 35 of 0.2 V or more had the right sign. The check of ωB97M-V, whose marks were 0.3 V, 50% and 85%, was missed. For the 6 with this case's charges, the mean error was +0.29, with a standard deviation of 0.45. For the 2 with this ion, the mean error was +0.24. Too few have this ligand to give an error for those.", "standard potential against the hydrogen electrode, in V": {"ωB97M-V": 1.15, "PBE0-D3(BJ)": 0.96, "r²SCAN-D4": 0.45, "LC-ωPBE-D3(BJ)": 1.04}, "agreement": "The 4 methods agree in sign, and span 0.70, or 61% of ωB97M-V's value. They share the structures and the model of the water, whose errors aren't in that spread.", "in_another_continuum": {"ωB97M-V in C-PCM": 1.06}}], "change_per_unit_of_pH_V": -0.059, "free_energy's_parts_kJ_per_mol, with H₂ as the reductant": {"ωB97M-V energy in a vacuum": -369.2, "ωB97M-V SMD solvation": -89.6, "B3LYP-D4 nuclear motion, with spin and symmetry": 126.1, "total with no outer waters": -332.7, "ωB97M-V change to the model with outer waters": -105.6, "total with 12 outer waters": -438.3}, "species": [{"species": "[CrO₃F]⁻", "spin": "singlet", "coordination_number": 4, "shape": "tetrahedral", "bonds_to_the_centre": [{"donor": "F", "B3LYP-D4_lengths_Å": [1.778], "ωB97M-V_bond_orders": [0.55]}, {"donor": "O", "B3LYP-D4_lengths_Å": [1.597, 1.597, 1.597], "ωB97M-V_bond_orders": [1.59, 1.59, 1.59]}], "ωB97M-V_charges_e": {"Cr": 1.47, "F": -0.57, "O, on average": -0.63}, "ωB97M-V_levels_eV": {"highest filled": -10.592, "lowest empty": -0.467}, "ωB97M-V_dipole_D": 0.88, "ωB97M-V_SMD_solvation_energy_kJ_per_mol": -234.8, "B3LYP-D4_zero_point_energy_kJ_per_mol": 31.2, "symmetry_number": 3, "searched": {"relaxations by the learned potential": 264, "constitutions ranked by DFT": 6, "forms that DFT began to relax": 11}, "B3LYP-D4_harmonic_wavenumbers_cm⁻¹": "262 263 344 383 384 635 980 981 991", "B3LYP-D4_atoms_Å": "Cr 0.000 0.000 0.000; F 0.557 0.941 -1.402; O -0.924 0.942 0.900; O 1.281 -0.482 0.823; O -0.830 -1.256 -0.533", "its_clusters_with_outer_waters": [{"hydrogen_bonds_given_to_the_outer_waters": 0, "hydrogen_bonds_taken_from_them": 6, "ωB97M-V_charge_on_them_e": -0.2, "B3LYP-D4_bonds_to_the_centre_Å": {"F": [1.777], "O": [1.59, 1.598, 1.602]}, "ωB97M-V_chemical_potential_less_that_with_no_outer_waters_kJ_per_mol": 24.6}], "the_first_cluster's_B3LYP-D4_atoms_Å": "Cr 0.000 0.000 0.000; F -0.814 0.056 -1.578; O -0.560 1.184 0.915; O 1.565 0.174 -0.224; O -0.307 -1.417 0.681; O -0.310 2.950 4.657; H -1.165 3.355 4.381; H 0.346 3.255 3.985; O -3.125 2.053 1.828; H -2.237 1.783 1.520; H -3.492 1.240 2.267; O -2.779 3.902 3.816; H -2.928 3.272 3.067; H -2.748 4.780 3.406; O 2.058 -0.515 3.710; H 1.113 -0.238 3.794; H 2.031 -1.315 3.138; O -0.562 0.366 3.800; H -0.495 1.289 4.158; H -0.705 0.500 2.848; O -4.074 -0.239 2.934; H -3.779 -0.865 2.221; H -5.042 -0.288 2.927; O -3.173 -1.828 0.922; H -2.199 -1.786 0.966; H -3.392 -1.324 0.098; O -4.527 2.104 -0.527; H -4.066 2.145 0.349; H -5.473 2.130 -0.316; O 2.901 1.452 2.010; H 2.637 0.740 2.650; H 2.554 1.133 1.156; O 1.503 3.683 2.703; H 2.160 4.331 2.999; H 2.030 2.880 2.448; O -3.650 -0.371 -1.370; H -2.722 -0.201 -1.612; H -4.000 0.513 -1.097; O 1.893 -2.677 1.930; H 1.598 -3.498 2.353; H 1.110 -2.355 1.440"}, {"species": "[CrF(OH)₃(H₂O)₂]⁻", "spin": "quartet", "spins_tried": ["quartet"], "ωB97M-V_⟨S²⟩": 3.769, "coordination_number": 6, "shape": "octahedral", "opposite_each_other": ["F and OH", "H₂O and OH", "H₂O and OH"], "bonds_to_the_centre": [{"donor": "F", "B3LYP-D4_lengths_Å": [1.942], "ωB97M-V_bond_orders": [0.38]}, {"donor": "OH", "B3LYP-D4_lengths_Å": [1.926, 1.929, 1.947], "ωB97M-V_bond_orders": [0.56, 0.55, 0.49]}, {"donor": "H₂O", "B3LYP-D4_lengths_Å": [2.156, 2.161], "ωB97M-V_bond_orders": [0.21, 0.21]}], "ωB97M-V_charges_e": {"Cr": 1.52, "F": -0.76, "OH, on average": -0.67, "H₂O, on average": 0.12}, "ωB97M-V_spin_on_the_centre": 2.88, "most_positive_proton": {"on": "O", "ωB97M-V_charge_e": 0.429, "B3LYP-D4_bond_length_Å": 0.971}, "ωB97M-V_levels_eV": {"highest filled": -9.037, "lowest empty": 0.738}, "ωB97M-V_dipole_D": 6.37, "ωB97M-V_SMD_solvation_energy_kJ_per_mol": -386.1, "B3LYP-D4_zero_point_energy_kJ_per_mol": 233.7, "symmetry_number": 1, "searched": {"relaxations by the learned potential": 264, "constitutions ranked by DFT": 6, "forms that DFT began to relax": 14}, "other_forms": [{"form": "[CrF(OH)₃(H₂O)]⁻", "spin": "quartet", "shape": "square pyramidal", "donors": {"F": 1, "OH": 3, "H₂O": 1}, "free_energy_above_it_with_no_outer_waters_kJ_per_mol": {"ωB97M-V": 18.6, "PBE0-D3(BJ)": 12.6, "r²SCAN-D4": 19.3, "LC-ωPBE-D3(BJ)": 14.1}}], "B3LYP-D4_harmonic_wavenumbers_cm⁻¹": "88 130 140 149 150 160 171 194 197 218 225 237 243 249 286 304 426 459 479 484 505 533 597 614 683 704 734 1572 1576 3749 3750 3801 3805 3811 3825 3825", "B3LYP-D4_atoms_Å": "Cr 0.000 0.000 0.000; F 0.809 1.443 -1.019; O -1.597 0.088 -1.072; O 1.884 -0.066 1.046; O -0.478 -1.663 0.893; O 0.983 -1.279 -1.438; O -0.666 1.135 1.411; H 2.262 0.813 1.211; H -1.561 1.437 1.202; H -2.234 -0.578 -0.775; H 1.199 -0.780 -2.244; H -1.099 -1.511 1.618; H 1.814 -0.486 1.919; H 0.436 -2.024 -1.735", "its_clusters_with_outer_waters": [{"hydrogen_bonds_given_to_the_outer_waters": 5, "hydrogen_bonds_taken_from_them": 9, "ωB97M-V_charge_on_them_e": -0.45, "B3LYP-D4_bonds_to_the_centre_Å": {"F": [1.97], "OH": [1.948, 1.951, 1.953], "H₂O": [2.087, 2.091]}, "ωB97M-V_chemical_potential_less_that_with_no_outer_waters_kJ_per_mol": -62.9}], "the_first_cluster's_B3LYP-D4_atoms_Å": "Cr 0.000 0.000 0.000; F 0.590 1.552 -1.060; O -1.662 -0.040 -1.017; O 1.843 0.137 0.979; O -0.433 -1.651 0.949; O 1.001 -1.223 -1.362; O -0.774 1.141 1.380; H 2.241 1.054 1.007; H -1.640 1.472 1.092; H -2.215 -0.775 -0.715; H 1.585 -0.710 -1.969; H -0.852 -1.459 1.802; H 1.841 -0.194 1.913; H 0.448 -1.828 -1.930; O -0.846 -0.145 3.741; H 0.071 -0.484 3.777; H -0.867 0.371 2.889; O 2.409 0.686 -2.751; H 3.296 0.804 -2.378; H 1.808 1.196 -2.155; O -0.735 3.836 -0.984; H -0.200 3.006 -1.042; H -0.727 4.204 -1.880; O 2.809 2.621 1.114; H 2.010 2.973 1.592; H 3.542 2.703 1.743; O -1.862 -3.386 -0.442; H -1.675 -4.268 -0.087; H -1.325 -2.750 0.125; O -0.582 -2.836 -2.814; H -1.076 -2.087 -3.221; H -1.116 -3.103 -2.027; O 1.824 -1.065 3.425; H 2.610 -1.033 3.990; H 1.845 -1.944 2.964; O 1.644 -3.166 1.696; H 0.865 -2.638 1.354; H 2.393 -2.876 1.136; O -3.024 2.230 -0.471; H -2.330 2.900 -0.651; H -2.580 1.376 -0.721; O 0.465 3.285 2.260; H -0.018 2.460 1.934; H 0.489 3.200 3.225; O -1.648 -0.408 -3.625; H -2.565 -0.324 -3.925; H -1.671 -0.205 -2.639; O 3.697 -1.820 0.184; H 3.112 -1.051 0.368; H 4.475 -1.677 0.742"}], "run_times": ["a search by a learned potential (OrbMol-v2, with a cheap continuum), with single points and forces by B3LYP-D4 in C-PCM water in PySCF, 2 runs (8 to 14 atoms): 64 to 109 s each on 8 vCPUs (Intel Xeon).", "relaxation of the likeliest forms by B3LYP-D4 in C-PCM water, in PySCF, 3 runs (3 to 8 atoms): 17 to 113 s each on 4 vCPUs (AMD EPYC).", "a search by a learned potential (OrbMol-v2, with a cheap continuum and a closed-shell stand-in for the centre), with single points and forces by B3LYP-D4 in C-PCM water in PySCF, 2 runs (8 to 14 atoms): 58 to 148 s each on 8 vCPUs (AMD EPYC).", "a search by a learned potential (OrbMol-v2, with a cheap continuum), with single points by B3LYP-D4 in C-PCM water in PySCF (3 atoms): 18 s on 8 vCPUs (AMD EPYC).", "vibrations by B3LYP-D4 in C-PCM water, in PySCF, 4 runs (2 to 11 atoms): 5 to 234 s each on 4 vCPUs (AMD EPYC, Intel Xeon).", "def2-TZVPD single points in PySCF, in four functionals in SMD water, and in ωB97M-V also in C-PCM and a vacuum, 7 runs (2 to 14 atoms): 5 to 553 s each on 4 vCPUs (AMD EPYC, Intel Xeon).", "a search for forms with more bound waters by a learned potential (OrbMol-v2, with a cheap continuum), with single points by B3LYP-D4 in C-PCM water in PySCF (8 atoms): 20 s on 8 vCPUs (Intel Xeon).", "a search of outer waters by a learned potential (OrbMol-v2, with a cheap continuum), 2 runs (41 to 50 atoms): 352 to 884 s each on 32 vCPUs (AMD EPYC, Intel Xeon).", "relaxation with outer waters by B3LYP-D4 in C-PCM water, in PySCF, 4 runs (41 to 50 atoms): 840 to 1,449 s each on 16 vCPUs (AMD EPYC).", "a search of outer waters by a learned potential (OrbMol-v2, with a cheap continuum), with a closed-shell stand-in for the centre, 2 runs (41 to 50 atoms): 732 to 1,128 s each on 32 vCPUs (AMD EPYC).", "vibrations with outer waters by B3LYP-D4 in C-PCM water, in PySCF, 4 runs (41 to 50 atoms): 1,398 to 1,503 s each on 32 vCPUs (AMD EPYC, Intel Xeon).", "def2-TZVPD single points in PySCF, in three functionals in SMD water, 2 runs (41 to 50 atoms): 1,095 to 1,608 s each on 16 vCPUs (AMD EPYC, Intel Xeon).", "relaxation of the likeliest forms by B3LYP-D4 in C-PCM water, in PySCF, 2 runs (14 atoms): 515 to 591 s each on 8 vCPUs (AMD EPYC, Intel Xeon).", "vibrations by B3LYP-D4 in C-PCM water, in PySCF (14 atoms): 241 s on 16 vCPUs (AMD EPYC).", "relaxation by B3LYP-D4 in C-PCM water, in PySCF (2 atoms): 17 s on 4 vCPUs (AMD EPYC)."]}